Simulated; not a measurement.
{"formula": "LaPt4Zn6", "space_group": "P-6m2", "property": "relaxed structure and formation energy", "method": {"name": "r²SCAN", "program": "our DFT code", "known_error": "On alloys and other crystals with few anions or none in our tests, it missed measured formation enthalpies by 0.05 eV per atom and volumes by 1.5% on average. Its competing phases and elements may have used any of our builds. Put on one zero, their energies agreed within 0.13 meV per atom in nine of ten, but about one magnetic run in fifty ended in another state."}, "notes": ["A learned potential took the relaxation's first steps, and DFT finished it. No distortion of lower symmetry was looked for, except any that an order of spins or orbitals brings, so the crystal may be unstable against one.", "The values with spin–orbit coupling rest on a further run, with no atom moved. All the others leave it out. In our tests on six compounds, our DFT code and VASP differed by 0.01 eV per atom on average in the coupling's effect on the formation energy.", "The hull is built from a list of measured and predicted phases of these elements, in the same method. Most of those were relaxed by a learned potential and then loosely by DFT, which in a few left the potential's cell as it was.", "In our tests the cohesive energies of 22 transition metals missed by 0.4 eV per atom on average, and a compound carries its elements' errors in proportion.", "The states at the Fermi level are averaged over about 0.1 eV.", "A label such as Pt1 counts that element's sites, in the structure's order.", "The formation energy is relative to double hcp La, fcc Pt and hcp Zn.", "Our list of phases has no other structure of this formula, so none was compared."], "values": {"formation_energy_eV_per_atom": -0.677, "energy_above_hull_meV_per_atom": 24, "cohesive_energy_eV_per_atom": 3.9, "band_gap_eV": 0.0, "states_at_fermi_level_per_eV_per_atom": 0.27, "unenhanced_sommerfeld_coefficient_mJ_per_K2_per_mol_of_atoms": 0.64, "density_g_per_cm3": 11.7, "volume_Å3_per_atom": 16.92, "magnetic_order": "none", "formation_energy_with_spin_orbit_eV_per_atom": -0.651, "band_gap_with_spin_orbit_eV": 0.0, "states_at_fermi_level_with_spin_orbit_per_eV_per_atom": 0.29, "dimensions_of_bonding": 3, "is_polar": false, "nearest_neighbours_Å": {"Pt–Zn": 2.55, "La–Pt": 3.24}, "neighbours": {"La": "6 Pt at 3.24 Å and 12 Zn (6 at 3.27 and 6 at 3.67 Å)", "Pt1": "9 Zn (3 at 2.55 and 6 at 2.60 Å) [tricapped trigonal prism]", "Pt2": "6 Zn (2 at 2.55 and 4 at 2.62 Å), 2 Pt at 2.91 Å and 2 La at 3.24 Å", "Zn1": "5 Pt (1 at 2.55 and 4 at 2.62 Å), 6 Zn (2 at 2.87 and 4 at 3.02 Å) and 2 La at 3.67 Å", "Zn2": "4 Pt (2 at 2.55 and 2 at 2.60 Å), 6 Zn (2 at 2.83 and 4 at 3.02 Å) and 2 La at 3.27 Å"}, "lowest_mixture_of_other_formulas": [{"formula": "LaPt2Zn4", "space_group": "P4_2/mnm", "share_of_atoms": 0.636, "formation_energy_eV_per_atom": -0.74, "structure_is_from": "Alexandria"}, {"formula": "PtZn", "space_group": "P4/mmm", "share_of_atoms": 0.364, "formation_energy_eV_per_atom": -0.632, "structure_is_from": "the Materials Project"}], "energy_above_that_mixture_meV_per_atom": 24}, "structure": {"cell": {"a": 7.284, "c": 4.051}, "sites": [["La", "1a", 0, 0, 0], ["Pt", "1c", "1/3", "2/3", 0], ["Pt", "3k", 0.7997, 0.2003, 0.5], ["Zn", "3j", 0.5355, 0.4645, 0], ["Zn", "3k", 0.2039, 0.7961, 0.5]], "relaxed_in": "r²SCAN", "before_relaxation": {"source": "a calculated one from the Alexandria database", "space_group": "P-6m2", "cell": {"a": 7.357, "c": 4.09}, "sites": [["La", "1a", 0, 0, 0], ["Pt", "1c", "1/3", "2/3", 0], ["Pt", "3k", 0.8001, 0.1999, 0.5], ["Zn", "3j", 0.5351, 0.4649, 0], ["Zn", "3k", 0.2037, 0.7963, 0.5]]}}, "notes_on_the_results": {"notes": ["The relaxed crystal is itself among the listed phases, one from Alexandria.", "No lower state came from starting with parallel spins."]}, "run_times": {"relaxation_and_ground_state": ["The learned potential PET-MAD, first guess at the structure, which DFT may not use (11 atoms): 10 s on 4 vCPUs (Intel Xeon).", "Our DFT code, r²SCAN single point, 5 runs (11 atoms): from 15 s (225 k-points, light settings) to 23 s (225 k-points, spin-polarised, light settings) on 4 vCPUs (AMD EPYC), summing to 95 s.", "Our DFT code, r²SCAN relaxation (11 atoms, 225 k-points, 4 steps): 17 s on 4 vCPUs (AMD EPYC).", "Our DFT code, r²SCAN relaxation (11 atoms, 588 k-points, 5 steps): 15 s on 16 vCPUs (AMD EPYC).", "Our DFT code, r²SCAN single point with band energies (11 atoms, 360 k-points, bands at 120 k-points): 14 s on 16 vCPUs (AMD EPYC).", "Our DFT code, r²SCAN single point with density of states (11 atoms, 112 k-points, 896-point k-mesh for the density of states): 30 s on 4 vCPUs (AMD EPYC).", "Our DFT code, r²SCAN+SOC single point with density of states (11 atoms, 112 k-points, 896-point k-mesh for the density of states): 22 s on 16 vCPUs (AMD EPYC).", "Together these used 24 vCPU-minutes."]}}